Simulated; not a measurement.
{"formula": "MnInSn2S5", "space_group": "P2_1", "property": "magnetic ordering temperature, exchange couplings and magnons", "method": {"name": "r²SCAN linear response, with a classical Monte Carlo", "program": "The DFT code and UppASD 6.0.2", "known_error": "On insulators it came within a fifth of the measured ordering temperature for 10 of 16 in our first test, but within a quarter for only 3 of 11 in a second, where it gave 0.5 to 5 times the measured one."}, "notes": ["These values belong to the calculated collinear order, which may well not be the real one, and another order would have others.", "The spins are turned slightly, with all the electrons free to relax, and the energy is mapped on E = −Σ J e·e over pairs of unit vectors, so a positive J favours parallel spins.", "The response is on a k-mesh of 45 points, with 372 empty bands and a smearing of 0.05 eV.", "The model leaves out anisotropy, which can hold a collinear order against a small gain.", "The Curie–Weiss temperature is much rougher than an ordering temperature, and can have the wrong sign where couplings compete.", "A coupling's neighbours are the number of such pairs that an atom of its first site has, on average.", "With the same couplings, quantum spins S would have mean-field and Curie–Weiss temperatures (S + 1)/S times as large as these classical ones.", "For Cr, Mn, Fe and Ni, r²SCAN's couplings are about 1.1 to 1.7 times too strong (judging by Alaei et al., arXiv:2504.15764). Classical spins order too low, which partly hides that in the temperature.", "The values leave out spin–orbit coupling.", "The remaining notes are on the crystal's structure and ground state.", "Without a U, the gap in r²SCAN+rVV10 of a compound with moments on an open d shell can be several times too narrow.", "r²SCAN+rVV10 can choose the wrong magnetic order, or give one to a crystal that really has none."], "caution": "Some of these results are doubtful; see the notes after them.", "structure": {"cell": {"a": 3.763, "b": 13.589, "c": 8.516, "beta": 96.21}, "sites": [["Mn", "2a", 0.201, 0, 0.3165], ["In", "2a", 0.3214, 0.3311, 0.8965], ["Sn", "2a", 0.0934, 0.668, 0.8284], ["Sn", "2a", 0.1866, 0.5224, 0.3141], ["S", "2a", 0.1755, 0.6956, 0.1278], ["S", "2a", 0.1793, 0.9589, 0.0509], ["S", "2a", 0.2733, 0.1103, 0.5274], ["S", "2a", 0.2946, 0.4037, 0.6096], ["S", "2a", 0.4183, 0.2895, 0.2078]], "relaxed_in": "r²SCAN+rVV10", "starting_structure": "a calculated one from the Alexandria database"}, "values": {"neel_temperature_K": null, "mean_field_temperature_K": null, "curie_weiss_temperature_K": -294, "model_keeps_the_order": false, "magnon_bandwidth_meV": null, "mean_spins_with_what_they_induce_μB": {"Mn": 3.85}, "chief_couplings": [{"pair": "Mn–Mn", "distance_Å": 3.76, "neighbours": 2, "spins": "opposed", "J_meV": -41.6}, {"pair": "Mn–Mn", "distance_Å": 7.53, "neighbours": 2, "spins": "parallel", "J_meV": 1.2}, {"pair": "Mn–Mn", "distance_Å": 7.7, "neighbours": 2, "spins": "opposed", "J_meV": 0.6}, {"pair": "Mn–Mn", "distance_Å": 7.7, "neighbours": 2, "spins": "parallel", "J_meV": 0.2}, {"pair": "Mn–Mn", "distance_Å": 8.93, "neighbours": 2, "spins": "opposed", "J_meV": 1.0}]}, "ground_state": {"method": "r²SCAN+rVV10", "program": "dft", "energy_above_hull_meV_per_atom": 111, "magnetic_order": "antiferromagnetic"}, "notes_on_the_results": {"notes": ["In this calculation it is an insulator, with a gap of 0.39 eV. That is judged on a k-mesh, between whose points so narrow a gap may close.", "All of one atom's couplings add up to: Mn +85.3 meV. In such a sum each counts as positive where it favours this order. The model fades them out between 7 and 14 Å, and each sum is of the faded ones, though the chief couplings are given whole. In the model, parallel spins lie 81 meV per spin above this order, with the structure held.", "Cooled in UppASD, the model ends in another collinear order, 1.9 meV per spin below this order. That gain is 4.4% of the cooled state's energy. In that state the Mn–Mn pairs at 7.70 Å that are opposed in this order have a mean cosine of +1.00, and the Mn–Mn pairs at 8.93 Å that are opposed in this order have a mean cosine of +1.00.", "In a classical Monte Carlo (UppASD) the cooled state orders at 95 K, against 345 K in mean field. Since that state isn't the collinear order that was calculated, neither of its temperatures is given as a value.", "The remaining notes are on the crystal's structure and ground state.", "The crystal's relaxation began in space group Cmc2_1 with 18 atoms in the primitive cell, and didn't keep that symmetry.", "Against the structure on which the magnetic orders were first compared, the lowest one's relaxation strains the crystal by up to 6.0% and shifts atoms by up to 0.90 Å."]}, "run_times": {"this_property": ["r²SCAN single point (36 atoms, 18 k-points, spin-polarised, light settings): 23 s on 16 vCPUs (AMD EPYC).", "r²SCAN single point with exchange couplings (36 atoms, 45 k-points, spin-polarised): 14 min on 32 vCPUs (AMD EPYC).", "UppASD, classical Heisenberg Monte Carlo temperature scan with the model's ground state (4 spins and 96 couplings per cell, supercells of some thousands of spins): 33 s on 16 vCPUs (AMD EPYC).", "Together these used 7.9 vCPU-hours."]}}